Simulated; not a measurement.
{"subject": "Segregation of Cu in place of Si to the coincidence interface of Si-terminated CoSi2(111) with bcc Ta(110)", "series": ["Guests in place of Si at the coincidence interface of Si-terminated CoSi2(111) with bcc Ta(110), in which the guest changes", "Cu in place of Si at the interfaces of CoSi2 (fluorite), in which the other material or the faces that meet changes"], "method": "Plane-wave PAW r²SCAN, at a cutoff of 510 eV, with no spin–orbit coupling, zero-point energy or entropy. The periodic cell has 184 sites and one guest for every 1.22 nm² of the interface, 9.9 Å from its images. Its size is fixed, and its second interface, whose atoms are held, is 12.5 Å away across the CoSi2. The learned potential PET-MAD proposed forms at the interface from 65 starts. r²SCAN relaxed 6 of those forms, mostly the likeliest to be lowest. The perfect crystal, in a cell of 96 sites, was searched likewise. Throughout, the perfect crystal included, the guest replaces one Si atom. It may prefer another sort of site, which isn't compared here. A guest beside a vacancy wasn't tried, and a large one may lie lower there. Nor was it tried on the sites of the Ta or inside that, where it may lie lower. Relaxations ran to 0.015 eV/Å, looser than the program's default, on 4 k-points with a Gaussian smearing of 0.25 eV. Each energy is a single point on 23 k-points, at a smearing of 0.15 eV, with a search for lower electronic states, extrapolated to no smearing. In those the program solves a few k-points and interpolates to the rest, which isn't its default, and the search's trials take a coarser mesh. The other cells' meshes are about as dense. The other methods are such single points on r²SCAN's lowest structures, scaled to their own volume of CoSi2: PBEsol (390 eV, lengths × 0.9993) and RPBE (390 eV, lengths × 1.0144). Neighbours are an element's atoms up to 1.25 times as far as its nearest. A segregation energy is a form's energy less that of the guest's lowest form in the perfect crystal, so a negative one means that the interface binds it. Whether the guest would dissolve or precipitate isn't tested.", "known_errors": "In our tests on 6 cases at interfaces, twice the area moved the lowest segregation energy by 0.04 eV on average (8% of the mean size, and at most 0.11 eV), and the change in the work of separation by 0.07 eV on average (8% of the mean size, and at most 0.18 eV). Harder searches on other potentials found a form over 0.05 eV lower, in the bulk or at the interface, in none of 20 random cases, and on the faces in 4 of 20. None of those tests had a compound wire or SiO2. ", "lab_check": "Too few measurements could be compared to pass or fail our segregation energies at interfaces. Against the only one, a loosely measured enthalpy at Al's interface with Al₂O₃, r²SCAN bound the guest too weakly, by 57% of the measured size.", "clean_interface": {"method": "r²SCAN", "surface_cells_of_wire_and_partner": [5, 8], "angle_between_their_shortest_lattice_vectors_deg": 24.7, "wire_strain_percent": 0, "partner_principal_strains_percent": [0.5, -1.5], "wire_thickness_A": 12.5, "partner_thickness_A": 9.2, "wire_atoms_in_a_full_layer": 30, "wire_atoms_added_at_the_interface": 0, "wires_outer_layers": [{"atoms": 30, "spacing_from_the_partners_first_layer_A": 2.74}], "pairs_across_the_interface": {"Co-Ta": {"shortest_A": 2.75, "within_3.55_A": {"pairs_per_nm2": 21.3, "mean_A": 3.1}}, "Si-Ta": {"shortest_A": 2.46, "within_3.37_A": {"pairs_per_nm2": 26.2, "mean_A": 2.78}}}, "a_layer_of_the_wire": "It has 3 planes, over which its values are means. The outermost plane is 2.08 Å from the partner's first layer.", "work_of_separation_J_m2": 3.91, "work_of_parting_one_layer_within_the_wire_J_m2": 3.05, "found_by": "learned potentials' searches over translations and the number of the wire's formula units, with the lowest forms relaxed in r²SCAN. The orientation and termination were chosen, and the interface was kept sharp."}, "in_the_perfect_crystal": [{"form": "in place of Si", "r²SCAN": {"site_without_the_guest": {"neighbours": "4 Co at a mean 2.30 Å and 6 Si at a mean 2.66 Å", "Voronoi_volume_A3": 13.5}, "guest_to_neighbours_A": {"Co": [2.33, 2.33, 2.33, 2.33], "Si": [2.67, 2.67, 2.67, 2.67, 2.67, 2.67]}, "guest_Voronoi_volume_A3": 13.8, "largest_move_of_the_host_A": 0.03, "guest_Bader_charge_e": 0.09}}], "at_the_interface": [{"form": "in place of Si, 2.5 Å from the plane", "such_places_per_nm2": 1.63, "r²SCAN": {"site_without_the_guest": {"neighbours": "4 Co at a mean 2.36 Å and 6 Si at a mean 2.60 Å", "Voronoi_volume_A3": 13.1}, "guest_to_neighbours_A": {"Si": [2.35, 2.37, 2.41, 2.55, 2.56, 2.79], "Co": [2.44, 2.52, 2.57, 2.57]}, "guest_Voronoi_volume_A3": 12.9, "largest_move_of_the_host_A": 0.21, "guest_Bader_charge_e": -0.08, "segregation_energy_eV": -0.7}}, {"form": "in place of Si, 2.4 Å from the plane", "such_places_per_nm2": 1.63, "r²SCAN": {"site_without_the_guest": {"neighbours": "4 Co at a mean 2.34 Å and 6 Si at a mean 2.64 Å", "Voronoi_volume_A3": 13.3}, "guest_to_neighbours_A": {"Si": [2.42, 2.48, 2.54, 2.6, 2.66, 2.72], "Co": [2.42, 2.46, 2.47, 2.56]}, "guest_Voronoi_volume_A3": 13.4, "largest_move_of_the_host_A": 0.22, "guest_Bader_charge_e": 0.02, "segregation_energy_eV": -0.5}}, {"form": "in place of Si, 2.5 Å from the plane", "such_places_per_nm2": 1.63, "r²SCAN": {"site_without_the_guest": {"neighbours": "4 Co at a mean 2.33 Å and 6 Si at a mean 2.61 Å", "Voronoi_volume_A3": 13.0}, "guest_to_neighbours_A": {"Si": [2.39, 2.42, 2.52, 2.54, 2.63], "Co": [2.39, 2.41, 2.43, 2.47]}, "guest_Voronoi_volume_A3": 13.1, "largest_move_of_the_host_A": 0.22, "guest_Bader_charge_e": -0.03, "segregation_energy_eV": -0.5}}, {"form": "in place of Si, 2.4 Å from the plane", "such_places_per_nm2": 1.63, "r²SCAN": {"site_without_the_guest": {"neighbours": "4 Co at a mean 2.33 Å and 6 Si at a mean 2.65 Å", "Voronoi_volume_A3": 13.4}, "guest_to_neighbours_A": {"Si": [2.41, 2.48, 2.55, 2.61, 2.62, 2.83], "Co": [2.41, 2.47, 2.48, 2.54]}, "guest_Voronoi_volume_A3": 13.5, "largest_move_of_the_host_A": 0.21, "guest_Bader_charge_e": 0.02, "segregation_energy_eV": -0.48}}, {"form": "in place of Si, 2.4 Å from the plane (the tightest site)", "such_places_per_nm2": 1.63, "r²SCAN": {"site_without_the_guest": {"neighbours": "4 Co at a mean 2.26 Å and 5 Si at a mean 2.55 Å", "Voronoi_volume_A3": 12.5}, "guest_to_neighbours_A": {"Co": [2.37, 2.38, 2.39, 2.4], "Si": [2.4, 2.46, 2.54, 2.55, 2.55]}, "guest_Voronoi_volume_A3": 12.8, "largest_move_of_the_host_A": 0.15, "guest_Bader_charge_e": -0.04, "segregation_energy_eV": -0.42}}, {"form": "off its site, 3.1 Å from the plane, with one Si site (the roomiest) left empty 2.1 Å away", "such_places_per_nm2": 1.63, "r²SCAN": {"site_without_the_guest": {"neighbours": "3 Co at a mean 2.27 Å, 3 Si at a mean 2.60 Å and 2 Ta at a mean 2.66 Å", "Voronoi_volume_A3": 13.8}, "guest_off_that_site_A": 2.08, "guest_to_neighbours_A": {"Si": [2.39, 2.41, 2.43, 2.43, 2.45, 2.49, 2.5], "Co": [2.44, 2.49, 2.55, 2.6, 2.63, 2.69]}, "guest_Voronoi_volume_A3": 10.7, "largest_move_of_the_host_A": 1.42, "guest_Bader_charge_e": 0.01, "segregation_energy_eV": -0.2}}], "lowest_form": {"segregation_energy_eV": {"r²SCAN": -0.7, "PBEsol": -0.78, "RPBE": -0.7}, "agreement": "The methods agree on the sign. In r²SCAN, PBEsol and RPBE the interface binds the guest. They span 0.08 eV, or 10% of the largest."}, "cohesion": {"method": "The cell is parted between its two materials by 13 Å of vacuum, with a dipole correction, and relaxed. The change in the work of separation is the guest's energy on the faces less that in its lowest form at the interface (Rice and Wang's measure), so a positive one strengthens it and a negative one embrittles it. This is ideal brittle parting, with no plasticity, and it matters only as far as the guest gathers there. r²SCAN relaxed 7 of the potential's forms on the faces. The two materials stay joined at the cell's second interface.", "lab_check": "This sort missed its lab check, of the sign of a guest's effect on adhesion. With the guest in the lowest form that counted on either face, r²SCAN (in some cases r²SCAN+rVV10) had the right sign in 12 of 13 cases where it lowers a measured adhesion, and in 6 of 11 where it raises one (3 of 11 before we found values on oxides' faces unsound, and stopped counting them). With the guest kept on the wire's face those were 9 of 13 and 9 of 11. Most of the measurements are loose, and a bare face can be far more reactive than a real one.", "with_the_guest_on_the_face_of_the_wire": {"form": "0.5 Å beyond the outermost plane of the face of CoSi2, with one Si site left empty 1.9 Å away", "r²SCAN": {"site_without_the_guest": {"neighbours": "4 Co at a mean 2.30 Å and 6 Si at a mean 2.63 Å", "Voronoi_volume_A3": 13.2}, "guest_off_that_site_A": 1.93, "guest_to_neighbours_A": {"Si": [2.32, 2.33, 2.33], "Co": [2.42, 2.43, 2.43]}, "largest_move_of_the_host_A": 0.2, "guest_Bader_charge_e": -0.01, "change_in_work_function_eV": -0.15, "segregation_energy_eV": -0.66}, "change_in_work_of_separation_eV_per_guest": {"r²SCAN": 0.04, "PBEsol": 0.38, "RPBE": 0.13}, "at_this_coverage": {"r²SCAN": {"J_m2": 0.01, "percent_of_the_clean_work": 0.1}}, "agreement": "In PBEsol and RPBE it raises the work of this parting, which may not be the easiest. In r²SCAN the value is within 0.05 eV of zero. They span 0.34 eV, or 89% of the largest."}, "with_the_guest_on_the_face_of_the_other_material": "No form there counted, so there's no value, though that parting may be the easier one.", "notes_on_the_results": {"doubts": ["The clean CoSi2 parts more easily within itself, so this isn't where the joint would break, and its own atoms may also gain by staying on the other face."]}}, "structure": {"about": "The lowest form at the interface, relaxed in r²SCAN, in Å, from the guest outwards. The interface is normal to z.", "cell": [[-7.517, 6.51, 0.0], [-11.276, -6.51, 0.0], [-0.964, 0.366, 21.66]], "atoms": "Cu 0.00 0.00 0.00; Si -0.42 -1.93 1.28; Si -1.86 0.67 1.32; Si -0.06 1.97 -1.38; Co 0.05 -0.12 -2.44; Co 1.83 -1.30 1.16; Si 1.84 1.04 1.42; Si 1.78 -1.19 -1.40; Co -2.25 -1.21 0.29; Co -0.20 2.25 1.24; Si -1.74 -1.23 -1.79; Ta 0.46 0.31 3.40; Si 1.55 3.25 0.14; Si 3.60 -0.18 -0.05; Si -1.91 0.97 -3.01; Si -1.94 3.19 0.09; Si 1.84 -3.32 0.08; Si 1.88 0.95 -3.15; Si 0.03 -2.35 -3.11; Si -2.03 -3.43 -0.05; Co 3.45 2.08 0.31; Si -4.09 -0.04 0.13; Co 1.88 3.06 -2.08; Ta -2.17 -1.21 3.42; Co -1.90 3.12 -2.18; Co -3.77 -0.20 -2.09; Co -0.12 -4.25 0.93; Co -3.75 2.02 1.00; Co 3.71 -0.18 -2.34; Ta 0.34 -2.55 3.57; Co 1.88 -3.37 -2.18; Ta -2.08 1.66 3.59; Si -3.78 2.04 -1.40; Co -1.92 -3.43 -2.34; Si -3.78 -2.19 1.51; Si 0.02 -0.18 -4.65; Si -0.04 -4.42 -1.45; Si 3.85 1.99 -1.81; Si 3.81 -2.31 1.51; Ta 3.13 -0.78 3.46; Si -0.14 4.49 1.54; Ta 0.86 3.16 3.50; Si 0.00 4.20 -2.93; Ta 3.47 2.04 3.41; Si 3.74 -2.34 -3.05; Si -3.75 -2.31 -3.14; Si 5.18 1.21 1.32; Si 3.64 3.97 1.36; Co 5.52 -1.01 0.91; Co -1.95 0.90 -5.29; Si 1.86 3.12 -4.44; Co 1.86 5.36 0.98; Si 1.85 5.31 -1.41; Si -1.93 3.14 -4.49; Si -3.78 -0.14 -4.44; Si 5.59 -1.19 -1.46; Co 1.87 1.00 -5.50; Ta -2.54 -4.03 3.48; Co 0.01 -2.34 -5.42; Ta -0.85 -0.44 5.83; Ta -4.79 -0.11 3.48; Ta -1.80 4.42 3.52; Si 1.89 -3.37 -4.52; Si 3.75 -0.15 -4.64; Si -1.91 -5.50 1.48; Si -5.72 -1.21 -1.42; Co -3.95 -4.45 1.04; Si -3.80 -4.47 -1.47; Si -1.89 -3.41 -4.64; Co -5.86 -1.14 1.10; Si -5.79 1.17 1.51; Si -0.11 2.07 -5.79; Ta 1.96 1.18 5.81; Ta 1.74 -1.65 5.85; Ta -0.61 2.40 5.88; Si 3.72 4.24 -3.00; Si 5.55 3.20 -0.04; Si -5.64 0.96 -2.94; Ta -4.64 2.79 3.50; Si 5.66 0.91 -3.10; Si -1.83 -1.24 -6.18; Si 1.90 -1.25 -6.19; Si -1.91 -5.58 -3.06; Co 0.02 4.24 -5.23; Ta -1.10 -3.29 5.85; Ta -3.45 0.77 5.87; Ta -5.17 -2.93 3.47; Co 5.68 3.16 -2.31; Co 3.75 -2.32 -5.39; Co -3.77 -2.27 -5.49; Ta 6.01 0.72 3.59; Ta 1.03 6.06 3.52; Ta 3.59 4.92 3.62; Ta -3.67 -2.06 5.83; Ta 4.54 -0.04 5.84; Si 7.44 -0.04 0.05; Ta 2.19 4.03 5.88; Si -3.74 2.02 -6.13; Si 3.81 2.02 -6.18; Ta -3.21 3.62 5.87; Si -7.61 -0.04 0.08; Si 0.03 -4.53 -6.14; Co 3.69 4.15 -5.28; Co -5.62 0.98 -5.24; Co 7.50 -0.13 -2.21; Si -1.83 0.86 -7.56; Co -7.55 -0.10 -2.19; Co 5.65 0.93 -5.41; Ta -0.39 5.25 5.89; Si 5.65 3.09 -4.59; Co -1.89 -5.58 -5.40; Si 0.07 -2.38 -7.68; Si 2.16 0.83 -7.72; Ta 4.78 2.81 5.86; Co 0.25 1.97 -7.92; Ta 0.57 0.38 8.17; Si -5.75 -1.19 -5.79; Si 1.90 5.28 -6.12; Ta -7.47 1.18 3.51; Si 5.67 -1.27 -6.13; Si -3.75 -4.50 -6.19; Ta 0.33 -2.46 8.17; Ta -2.28 -1.25 8.16; Ta -2.03 1.59 8.20; Ta -6.24 -0.84 5.89; Si 0.14 4.21 -7.53; Ta -6.03 2.00 5.88; Si 7.53 -0.11 -4.53; Ta 3.15 -0.84 8.16; Si -7.56 -0.11 -4.50; Si -3.48 -2.42 -7.72; Ta 0.79 3.22 8.22; Co 1.91 -1.26 -8.59; Si 3.82 -2.40 -7.66; Si 0.07 0.08 -8.95; Co -1.72 -1.30 -8.69; Ta 3.35 2.00 8.17; Si -5.50 0.96 -7.53; Si 3.80 4.11 -7.56; Ta -2.49 -4.09 8.17; Si -1.47 2.86 -8.92; Ta -1.79 4.45 8.20; Ta -4.85 -0.04 8.22; Ta 7.38 1.61 5.87; Co -3.61 1.99 -8.63; Si 5.71 0.87 -7.68; Co -5.39 -1.29 -7.92; Si -1.82 -5.66 -7.66; Co 0.12 -4.67 -8.50; Co 3.92 1.95 -8.69; Si 1.83 2.98 -9.10; Ta -4.62 2.80 8.18; Si -3.81 -0.28 -9.10; Si 1.90 -3.44 -9.08; Si 3.90 -0.36 -9.11; Si -1.74 -3.61 -9.11; Ta -5.07 -2.88 8.18; Ta 5.96 0.79 8.18; Ta 1.02 6.05 8.19; Co 2.03 5.25 -8.63; Co 5.76 -1.41 -8.50; Co -3.73 -4.52 -8.59; Ta -0.83 -0.51 10.44; Ta -8.84 0.37 5.88; Ta 1.75 -1.62 10.54; Ta 1.91 1.26 10.57; Ta -0.72 2.36 10.63; Ta -1.05 -3.28 10.54; Ta -7.42 1.20 8.20; Si 5.71 3.33 -8.95; Ta -3.36 0.82 10.60; Ta -7.67 -1.66 8.21; Ta -3.73 -2.00 10.57; Si -7.11 -0.40 -8.92; Ta 4.59 -0.03 10.54; Ta -3.24 3.69 10.46; Ta 2.27 4.08 10.60; Ta -0.35 5.19 10.59; Si 7.53 -0.18 -9.08; Ta 4.81 2.75 10.44; Ta -3.89 -4.88 10.54; Ta -5.98 1.93 10.59; Ta -6.36 -0.89 10.63; Ta -8.88 0.44 10.46"}, "run_times": ["relaxations with the learned potential PET-MAD, which propose the guest's sites, 3 runs (96 to 184 atoms): 56 to 607 s each on 16 vCPUs (AMD EPYC, Intel Xeon).", "r²SCAN relaxation, 3 runs (96 atoms): 70 to 102 s each on 8 vCPUs (AMD EPYC).", "r²SCAN single point, with a search for lower electronic states, in the DFT code, 2 runs (96 atoms): 477 to 558 s each on 8 vCPUs (AMD EPYC).", "PBEsol stresses of the perfect crystal, for its lattice, in the DFT code (3 atoms): 6 s on 16 vCPUs (AMD EPYC).", "PBEsol single point, with a search for lower electronic states, in the DFT code, 2 runs (96 atoms): 176 to 271 s each on 8 vCPUs (AMD EPYC).", "RPBE stresses of the perfect crystal, for its lattice, in the DFT code (3 atoms): 6 s on 16 vCPUs (AMD EPYC).", "RPBE single point, with a search for lower electronic states, in the DFT code, 2 runs (96 atoms): 163 to 265 s each on 8 vCPUs (AMD EPYC).", "r²SCAN relaxation, 10 runs (184 atoms): 480 to 1,418 s each on 16 vCPUs (AMD EPYC, AMD EPYC 9755, Intel Xeon, Intel Xeon 6975P-C).", "r²SCAN relaxation, 7 runs (184 atoms): 20 to 37 s each on one H100.", "r²SCAN single point, with a search for lower electronic states, in the DFT code, 7 runs (184 atoms): 1,835 to 2,542 s each on 16 vCPUs (AMD EPYC, Intel Xeon, Intel Xeon 6975P-C).", "PBEsol single point, with a search for lower electronic states, in the DFT code, 3 runs (184 atoms): 42 to 51 s each on one H100.", "PBEsol single point, with a search for lower electronic states, in the DFT code, 2 runs (184 atoms): 32 to 48 s each on one H200.", "RPBE single point, with a search for lower electronic states, in the DFT code, 3 runs (184 atoms): 44 to 59 s each on one H100.", "RPBE single point, with a search for lower electronic states, in the DFT code, 2 runs (184 atoms): 38 to 48 s each on one H200.", "r²SCAN relaxation (184 atoms): 28 s on one H200.", "r²SCAN single point, with a search for lower electronic states, in the DFT code (184 atoms): 106 s on one H200.", "r²SCAN single point, with a search for lower electronic states, in the DFT code, 2 runs (184 atoms): 115 to 117 s each on one H100."]}